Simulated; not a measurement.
{"property": "adsorption energy", "adsorbate": "SiH3(NSi2H6)", "adsorbate_name": "trisilylamine", "adsorbate_formula": "H9NSi3", "surface": "bare Ta(110)", "series": ["Adsorption of the monoaminosilanes on bare Ta(110), changing the amino group", "Adsorption of SiH3(NSi2H6) on the close-packed faces of bare metals, changing the metal"], "definition": "The energy of the slab with one adsorbate, less those of the relaxed clean slab and the free adsorbate, so that a negative one means binding. It has no zero-point, thermal or spin–orbit term.", "method": "Plane-wave PAW DFT, with a dipole correction and Gaussian smearing of 0.2 eV, extrapolated to none. r²SCAN+rVV10 relaxed the slabs at a cutoff of 570 eV with a shifted 3×3 mesh. rev-vdW-DF2 and vdW-DF2 each relaxed the lowest structure and its references again, with no search of its own (so a looser form may be lower in it) and with the slab scaled to its own lattice, at 510 eV (570 for vdW-DF2). The free adsorbate is in a box, at Γ with 0.01 eV of smearing, relaxed from a conformer that the learned potential OrbMol chose. The DFT code's cutoffs are the middle of a smooth edge, and its single points have its search for lower electronic states. The slab's runs have no spin.", "slab": "The slab was cut from the bulk crystal, with 4 atomic layers. The lowest 2 are held at the bulk's places. Its cell has 64 Ta, and one adsorbate on one side, which is 0.81 per nm².", "search": "The learned potential PET-MAD with D3 and another learned potential proposed poses from 240 starts and 48 further moves. DFT took a few steps in 5 trials, and went on to relax 2. The search was for the whole molecule, and didn't look for its reactions, whose products may lie much lower. Starts were put in contact, so a barrier may lie between the gas and a structure here.", "known_errors": "Against 21 measured energies of atoms, CH₃, CO and NO on late transition metals, most at a higher coverage than ours, r²SCAN+rVV10 failed our check. It missed them by 0.55 eV on average (23% of their mean), always binding too strongly, and changes between like cases by 0.14 eV (38%). The other methods' errors in the energies were 20% in rev-vdW-DF2, 8% in vdW-DF2 and 8% in RPBE. For CO and NO alone r²SCAN+rVV10's error was 51%, and it put CO on another site on 4 of 5 metals where it is measured on top. None of those adsorbates had Si. Against the RPA on its own structures, on Cu, Ru, Mo and TiN, r²SCAN+rVV10 bound molecules more strongly by 0.42 eV on average (44%, in 38 cases), and atoms and radicals by 0.45 eV (12%, in 17). rev-vdW-DF2 did so by 21% and 13%. In 70 random cases, two searches that were at least as thorough as this one differed by over 0.05 eV in five (by up to 1.2 eV, or about 50%), and in a sixth only one of them found a minimum with the molecule whole. So a lower structure is missed in a few per cent or more. In 25 cases, 1.3 to 2 times the area moved the energy by 0.02 eV on average (1%), and 0.19 at most. On ten metallic faces two more held layers moved CO's and O's energies by 0.06 eV on average (2%), and by 0.13 at most.", "outcome": "No start stayed whole when DFT relaxed it, even one that began with no bond to the surface, so there is no value for the whole adsorbate. The rest is for the lowest product of those starts or of the same at other sites, which needn't be the lowest that there is.", "energy_of_that_product_eV": {"r²SCAN+rVV10": -10.17, "rev-vdW-DF2": -8.74, "vdW-DF2": -5.55}, "agreement": "The 3 functionals agree on the sign. They span 4.62 eV, or 45% of r²SCAN+rVV10's value.", "in_r²SCAN+rVV10": {"geometry": {"about": "A bond here is a distance within 0.4 Å of the sum of two covalent radii, or 0.3 Å with H.", "binding": "It is split into H3NSi3 (bonded to the surface's Ta) and 6 × H (bonded to the surface's Ta). Within the adsorbate 6 Si–H bonds opened.", "bonds_to_the_surface": {"adsorbate Si (which had bonds to 3 H and 1 N) to surface Ta": {"ang": [2.52, 2.55, 2.61, 2.64, 2.65, 2.72, 2.77, 2.93], "bond_index_ICOBI": [0.64, 0.41, 0.45, 0.39, 0.51, 0.31, 0.36, 0.3]}, "adsorbate N (which had bonds to 3 Si) to surface Ta": {"ang": [2.23, 2.28], "bond_index_ICOBI": [0.39, 0.39]}, "adsorbate H (which had bonds to 1 Si) to surface Ta": {"ang": [1.96, 1.96, 1.97, 1.98, 1.98, 1.99, 2.0, 2.0, 2.0, 2.02, 2.02, 2.02, 2.03, 2.03, 2.04, 2.06, 2.06, 2.07], "bond_index_ICOBI": [0.27, 0.25, 0.25, 0.26, 0.24, 0.24, 0.26, 0.23, 0.24, 0.24, 0.24, 0.24, 0.23, 0.24, 0.23, 0.23, 0.23, 0.21]}}, "height_of_its_lowest_N_over_the_outermost_Ta_ang": 1.72, "its_most_changed_bonds_free_and_adsorbed_ang": {"Si–N": [[1.733, 1.912], [1.733, 1.893], [1.733, 1.794]]}, "largest_move_in_the_slab_but_for_H_ang": {"Ta": 0.24}, "shortest_distance_to_its_periodic_images_ang": 2.77}, "rVV10's_term_within_the_whole_eV": -0.79, "bader_charges_e": {"net_on_the_adsorbate's_atoms": -5.19, "at_its_closest_bonds_before_and_after": {"adsorbate N (which had bonds to 3 Si)": [-2.41, -2.28], "adsorbate H (which had bonds to 1 Si)": [-0.7, -0.6], "adsorbate Si (which had bonds to 3 H and 1 N)": [2.91, 0.94], "surface Ta": [-0.13, 0.49]}}, "dipole_of_the_free_adsorbate_debye": 0.01, "work_function_clean_and_covered_eV": [4.98, 4.52], "d_band_centre_of_the_clean_site_from_the_fermi_level_eV": {"Ta": 1.24}, "other_relaxed_structures": [{"binding": "It is split into H6NSi3 (bonded to the surface's Ta) and 3 × H (bonded to the surface's Ta). Within the adsorbate 3 Si–H bonds opened.", "energy_from_the_same_zero_eV": -7.74}], "structure": {"about": "In Å, from the slab's nearest atom, with z along the outward normal.", "cell_ang": [[11.41, 0.0, 0.0], [-3.803, 10.757, 0.0], [0.0, 0.0, 28.0]], "adsorbate": ["Si 0.59 -6.10 1.91", "H 1.37 -9.05 1.04", "H -1.53 -7.20 0.99", "H 0.79 -6.42 3.35", "Si -0.52 -3.87 2.01", "N 1.29 -4.33 1.71", "Si 3.03 -3.94 1.91", "H -1.51 -0.90 1.04", "H -0.62 -3.58 3.46", "H 1.40 -0.87 1.07", "H 5.39 -3.61 0.97", "H 4.26 -0.89 1.04", "H 3.36 -4.13 3.35"], "nearest_atoms_of_the_slab": ["Ta 0.00 0.00 0.00", "Ta -2.93 -8.05 -0.08", "Ta -2.88 0.05 -0.02", "Ta -0.01 -8.05 0.03", "Ta 3.98 -2.58 0.01", "Ta 6.80 -2.64 -0.07", "Ta 2.84 0.06 -0.01", "Ta -1.79 -2.63 0.04", "Ta 5.71 0.03 -0.02", "Ta -1.14 -5.46 0.03", "Ta 1.09 -2.68 0.16", "Ta 2.87 -8.06 0.02", "Ta 4.79 -5.35 0.03", "Ta 2.03 -5.43 -0.08", "Ta 7.56 -5.37 -0.04", "Ta 5.75 -4.01 -2.30", "Ta 1.92 -9.38 -2.28", "Ta -1.93 -6.71 -2.33", "Ta -0.91 -1.33 -2.28", "Ta 1.93 -1.33 -2.28", "Ta 4.79 -1.31 -2.32", "Ta 1.87 2.69 -0.02"]}}, "as_the_other_functionals_relaxed_it": {"rev-vdW-DF2": {"lattice_longer_by_percent": 0.2, "bond_from_its_Si_to_Ta_ang": 2.53}, "vdW-DF2": {"lattice_longer_by_percent": 2.7, "bond_from_its_Si_to_Ta_ang": 2.58}}, "orbital_levels_from_the_vacuum_eV": {"about": "An empty level within 1.2 eV of the vacuum is left out.", "r²SCAN+rVV10": {"free_adsorbate": {"highest_filled": -6.68}}}, "runs_below": "They are those on the slab with its adsorbate, and any that ran out of memory. The references' had like inputs, and are left out with their warnings. The first steps were stopped after six on purpose, which the DFT code can call a failure.", "run_times": ["relaxations with a learned potential, and not DFT (77 atoms): 42 s on one shared H100.", "search for poses with the learned potential PET-MAD-S 1.6.0 and D3 (77 atoms): 865 s on 16 vCPUs (AMD EPYC).", "run in the DFT code that needed more memory, 9 runs: 179 to 841 s each on 8 vCPUs (AMD EPYC, Intel Xeon).", "r²SCAN+rVV10 first steps from several poses in the DFT code, 2 runs (77 atoms): 420 to 2,911 s each on 16 vCPUs (AMD EPYC, Intel Xeon).", "r²SCAN+rVV10 relaxation, 2 runs (77 atoms): 1,174 to 6,006 s each on 16 vCPUs (AMD EPYC, Intel Xeon).", "r²SCAN+rVV10 single point, 2 runs (77 atoms): 948 to 1,001 s each on 16 vCPUs (Intel Xeon).", "rev-vdW-DF2 relaxation (77 atoms): 289 s on 16 vCPUs (AMD EPYC).", "rev-vdW-DF2 single point (77 atoms): 310 s on 16 vCPUs (Intel Xeon).", "vdW-DF2 relaxation (77 atoms): 777 s on 16 vCPUs (Intel Xeon).", "vdW-DF2 single point (77 atoms): 175 s on 16 vCPUs (Intel Xeon)."]}